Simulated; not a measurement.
{"formula": "VSe", "space_group": "P6_3/mmc", "property": "magnetic ordering temperature, exchange couplings and magnons", "method": {"name": "r²SCAN linear response, with a classical Monte Carlo", "program": "The DFT code and UppASD 6.0.2"}, "notes": ["These values belong to the calculated collinear order, which may well not be the real one, and another order would have others.", "The spins are turned slightly, with all the electrons free to relax, and the energy is mapped on E = −Σ J e·e over pairs of unit vectors, so a positive J favours parallel spins.", "The model leaves out anisotropy, which can hold a collinear order against a small gain.", "The Curie–Weiss temperature is much rougher than an ordering temperature, and can have the wrong sign where couplings compete.", "A coupling's neighbours are the number of such pairs that an atom of its first site has, on average.", "With the same couplings, quantum spins S would have mean-field and Curie–Weiss temperatures (S + 1)/S times as large as these classical ones.", "The remaining notes are on the crystal's structure and ground state.", "A non-collinear magnetic order, of which none was calculated, may be lower.", "r²SCAN can choose the wrong magnetic order, or give one to a crystal that really has none."], "caution": "Some of these results are doubtful; see the notes after them.", "structure": {"cell": {"a": 3.75, "c": 6.048}, "sites": [["V", "2a", 0, 0, 0], ["Se", "2c", "1/3", "2/3", 0.25]], "relaxed_in": "r²SCAN", "starting_structure": "a measured one from the Crystallography Open Database"}, "values": {"neel_temperature_K": null, "mean_field_temperature_K": null, "curie_weiss_temperature_K": -533, "model_keeps_the_order": false, "magnon_bandwidth_meV": null, "mean_spins_with_what_they_induce_μB": {"V": 2.73}, "chief_couplings": [{"pair": "V–V", "distance_Å": 3.02, "neighbours": 2, "spins": "opposed", "J_meV": -52.5}, {"pair": "V–V", "distance_Å": 3.75, "neighbours": 4, "spins": "opposed", "J_meV": -18.1}, {"pair": "V–V", "distance_Å": 3.75, "neighbours": 2, "spins": "parallel", "J_meV": -2.2}, {"pair": "V–V", "distance_Å": 4.82, "neighbours": 8, "spins": "parallel", "J_meV": 3.8}, {"pair": "V–V", "distance_Å": 4.82, "neighbours": 4, "spins": "opposed", "J_meV": 0.5}, {"pair": "V–V", "distance_Å": 6.05, "neighbours": 2, "spins": "parallel", "J_meV": 2.9}]}, "measured": ["Measured: Curie-Weiss temperature -2570 K (NiAs type (B8_1), Curie-Weiss fit above 163 K, susceptibility).", "Measured: Curie-Weiss temperature -2570 K (α)."], "ground_state": {"method": "r²SCAN", "program": "dft", "energy_above_hull_meV_per_atom": 0, "magnetic_order": "antiferromagnetic"}, "notes_on_the_results": {"notes": ["In this calculation it is an insulator.", "All of one atom's couplings add up to: V +207 meV. In such a sum each counts as positive where it favours this order. The model fades them out between 7 and 14 Å, and each sum is of the faded ones, though the chief couplings are given whole. Pairs that the crystal's symmetry relates have different couplings in this order, which no Heisenberg model on a rigid lattice would give. One cause may be that the order strains the cell, so that the pairs' lengths differ from those listed by up to 0.10 Å. The couplings are therefore averaged for all but the magnons, and then add up to: V +147 meV. In the model, parallel spins lie 143 meV per spin above this order, with the structure held.", "Cooled in UppASD, the model ends in a spiral or canted state, 8.9 meV per spin below this order. That gain is 10.7% of the cooled state's energy. In that state the V–V pairs at 3.75 Å that are parallel in this order have a mean cosine of −0.50, and the V–V pairs at 3.75 Å that are opposed in this order have a mean cosine of −0.50.", "In a classical Monte Carlo (UppASD) the cooled state orders at 350 K, against 638 K in mean field. Since that state isn't the collinear order that was calculated, neither of its temperatures is given as a value. Couplings from small turns may not hold so far from the calculated order, so they suggest only that turning some spins would lower it.", "The response is on a k-mesh of 64 points, with a smearing of 0.05 eV.", "The remaining notes are on the crystal's structure and ground state.", "Its volume ends 11% larger than in the measured structure from which it began, which is beyond the usual error.", "In its magnetic order, a distortion strains the crystal by up to 0.9% and shifts atoms by up to 0.08 Å, which is averaged out in the structure that is given.", "Without a U, the gap in r²SCAN of a compound with moments on an open d shell can be several times too narrow."]}, "run_times": {"this_property": ["r²SCAN single point (16 atoms, 54 k-points, spin-polarised, light settings): 15 s on 4 vCPUs (AMD EPYC).", "r²SCAN single point with exchange couplings (16 atoms, 64 k-points, spin-polarised): 4.9 min on 16 vCPUs (Intel Xeon).", "UppASD, classical Heisenberg Monte Carlo temperature scan with the model's ground state and spin waves (8 spins and 1,304 couplings per cell, supercells of some thousands of spins): 5.7 min on 2 vCPUs (AMD EPYC).", "Together these used 90 vCPU-minutes."]}}